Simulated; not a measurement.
{"film": "amorphous In–Ga–Zn oxide (In:Ga:Zn = 4:1:1)", "defect": "an oxygen vacancy", "method": "Plane-wave PAW DFT in VASP 6.6.1, with the potentials In_d, Ga_d_GW, Zn, O and H, at 450 eV, in a periodic amorphous cell of about 72 metal atoms, made self-consistent at the one k-point (¼, ¼, ¼). Each run begins with a rough one in PBEsol, which in a charged cell gives a BRMIX warning, as it starts from neutral atoms. Every run is a single point at a structure that r²SCAN relaxed in our DFT code, in a cell that a learned potential had quenched. A defect's structure is a minimum from a search about one site. It needn't be the lowest there, nor its charge the stable one. The cell has one defect for about 100 O, and a uniform background cancels any charge. Its O are matched to the perfect film's by the least movement, which also names any vacant site, and a distance from the defect is from the nearest of that site and its H. The O K edge is the absorption of X-rays by one O's 1s electron, in the dipole approximation, as the mean of three polarisations. The cell is made self-consistent, without spin, with a whole 1s electron or half of one taken from that O and from the cell, in the meta-GGA r²SCAN or LAK. With that density held, the empty levels are found at four special k-points. A line's energy is its level, plus the cost in total energy of the whole hole in the same functional, plus one constant for each method, which puts crystalline ZnO's highest peak at 537.6 eV, the median of seven published spectra, which span 1.1 eV. Lines are Gaussians, 1 eV wide at half height, and there are no vibrations or excitations of a second electron. Everything is for 528 to 548 eV. The edge is where the cross-section first reaches 0.25 Mb, the mean energy is weighted by it, and a peak is a maximum that stands out by 3% of the highest. An initial-state shift is the depth of r²SCAN's 1s level with no hole, less the mean in the perfect cell. For that, the levels of the half of the atoms that lie furthest from the defect are aligned with the perfect cell's. The O is the hydroxyl's, or at a vacancy the one within 4 Å whose level the vacancy changes most, up or down. It's compared with the O at the same site of the perfect film. A film's spectrum would be the mean over all its O. The initial-state shifts aren't corrected for the charged defect's periodic images or background. In, Ga and Zn count as bonded to O within 2.65, 2.35 and 2.5 Å, and to H within 2.45, 2.2 and 2.25, and H to O within 1.3.", "film's_making": "The film is modelled by 7 cubic, periodic and stoichiometric cells of 174 atoms, with no surface and no hydrogen of their own. A learned potential cooled each from a melt, at 10 K/ps from 1,900 to 700 K, at no pressure. 1 more of this film's cells was dropped for beginning to crystallise. r²SCAN relaxed the cells to zero pressure, though a cube keeps a shear stress of about 1 GPa, and aged them: it put a vacancy (neutral, and +2) or a proton at each O, or a hydride beside each metal atom, relaxed, undid that and relaxed again, and kept any form that was over 0.04 eV lower with no O–O or metal–metal bond. A wider search can still find lower ones. A sputtered or ALD film isn't made so, and its structure may differ.", "known_errors": "At three sites in r²SCAN with a whole hole, a 3×3×3 mesh in place of the four k-points changed the cross-section by 1% on average, and moved the edge and peaks by at most 0.1 eV, though a faint peak can come or go. No larger cell was tried, and no second code has repeated a spectrum.", "lab_check": "Six measured peaks of crystalline β-Ga₂O₃, In₂O₃ and Mg(OH)₂ were compared with our nearest ones. On the scale that we had fixed beforehand, from the highest peaks of ZnO and MgO, r²SCAN's with a whole hole were 1.0 eV off on average, or 30% of the peaks' spacing, which misses our bar of 15%. That matched different peaks of MgO, so after seeing the spectra we set the scale here on ZnO alone. On it the miss is 0.5 eV (15%) with a whole hole in either functional, which is no fresh test. Half a hole does as well on the oxides, but gives no separate first peak in the hydroxide. The heights weren't checked, and we found no measured spectrum of a film like these or of a defect.", "series": "O K edges: oxygen vacancies in amorphous In–Ga–Zn oxide (In:Ga:Zn = 4:1:1)", "cell": {"name": "cell 5, site 165", "atoms_with_no_defect": "In48 Ga12 Zn12 O102", "side_Å": 13.17, "film's_density_g/cm³": 6.37}, "charge": "+2", "metals_about_the_vacant_site_in_the_perfect_film": "In2Zn", "atoms_within_4_Å_of_the_defect_or_described_below,_by_their_numbers_in_this_cell,_xyz_in_Å": "the vacant site: 0.00 0.00 0.00; O 137: 2.16 0.68 -0.27; In 8: -2.23 -0.50 0.32; Zn 65: 1.26 0.67 -1.94; In 6: 2.24 -1.14 0.80; O 131: 0.79 -0.94 2.36; O 80: -1.92 0.97 1.88; Zn 63: -0.09 0.77 2.76; O 155: 0.47 2.40 -1.64; O 107: -1.61 -2.25 1.16; O 105: -2.69 1.07 -0.91; O 83: 1.47 -2.70 -0.28; In 39: 1.62 2.67 0.28; O 92: 1.02 -0.71 -3.10; Zn 69: -1.50 2.30 -1.98; O 150: 1.11 2.29 2.40; O 102: -2.97 -1.67 -1.45; In 26: -0.26 -3.75 0.45", "about_this_form": ["A wider search in r²SCAN has since found a lower form at this site and charge."], "O": "atom 137", "is": "the most changed O within 4 Å", "neighbours_(and_how_many_O_each_metal_has)": "Zn at 1.90 Å (3 O), In at 2.11 Å (5 O), In at 2.14 Å (6 O), In at 2.46 Å (6 O)", "from_the_defect_Å": 2.28, "in_the_perfect_film": "Zn at 2.00 Å (4 O), In at 2.14 Å (6 O), In at 2.18 Å (6 O), In at 2.18 Å (5 O)", "moved_from_there_Å": 0.42, "initial-state_shift_in_r²SCAN_eV": 0.09, "of_which_the_change_from_the_perfect_film_eV": 0.71, "absorption_in_the_perfect_film": {"cross-section_in_Mb_at_every_0.5_eV_from_528_eV": {"r²SCAN, whole hole": "0.00 0.00 0.00 0.00 0.02 0.05 0.13 0.26 0.48 0.68 0.80 0.79 0.63 0.52 0.60 0.73 0.76 0.70 0.67 0.68 0.68 0.69 0.78 0.79 0.69 0.63 0.59 0.54 0.47 0.44 0.40 0.33 0.28 0.29 0.33 0.37 0.41 0.42 0.40 0.40 0.41", "r²SCAN, half a hole": "0.00 0.00 0.01 0.02 0.05 0.10 0.18 0.33 0.51 0.71 0.86 0.80 0.61 0.57 0.68 0.81 0.79 0.75 0.76 0.79 0.76 0.82 0.93 0.92 0.87 0.81 0.76 0.68 0.62 0.59 0.48 0.37 0.36 0.39 0.41 0.45 0.47 0.46 0.45 0.48 0.47", "LAK, whole hole": "0.00 0.00 0.00 0.01 0.02 0.06 0.14 0.29 0.49 0.65 0.77 0.76 0.60 0.52 0.61 0.73 0.74 0.67 0.64 0.65 0.64 0.64 0.74 0.74 0.66 0.61 0.57 0.53 0.47 0.44 0.39 0.32 0.28 0.30 0.34 0.37 0.41 0.41 0.39 0.39 0.40"}, "peaks_in_eV_(and_Mb)": {"r²SCAN, whole hole": "533.2 (0.81), 535.8 (0.76), 539.2 (0.80)", "r²SCAN, half a hole": "533.1 (0.87), 535.6 (0.81), 539.2 (0.94)", "LAK, whole hole": "533.2 (0.78), 535.7 (0.75), 539.2 (0.76)"}, "edge_eV": {"r²SCAN, whole hole": 531.46, "r²SCAN, half a hole": 531.26, "LAK, whole hole": 531.39}, "mean_energy_eV": {"r²SCAN, whole hole": 538.69, "r²SCAN, half a hole": 538.86, "LAK, whole hole": 538.69}}, "absorption_with_the_defect": {"cross-section_in_Mb_at_every_0.5_eV_from_528_eV": {"r²SCAN, whole hole": "0.00 0.00 0.00 0.00 0.01 0.03 0.09 0.22 0.47 0.72 0.86 0.91 0.77 0.59 0.56 0.58 0.64 0.75 0.83 0.87 0.88 0.83 0.70 0.60 0.52 0.47 0.44 0.41 0.37 0.34 0.31 0.32 0.35 0.37 0.35 0.33 0.33 0.36 0.37 0.36 0.36", "r²SCAN, half a hole": "0.00 0.00 0.00 0.00 0.02 0.06 0.15 0.30 0.49 0.66 0.86 0.95 0.79 0.65 0.63 0.65 0.72 0.82 0.90 1.00 1.09 1.00 0.87 0.80 0.72 0.65 0.59 0.53 0.48 0.42 0.39 0.40 0.41 0.41 0.39 0.38 0.40 0.41 0.39 0.39 0.39", "LAK, whole hole": "0.00 0.00 0.00 0.00 0.01 0.05 0.12 0.29 0.54 0.72 0.79 0.85 0.73 0.60 0.57 0.58 0.63 0.73 0.80 0.82 0.83 0.78 0.65 0.56 0.49 0.44 0.43 0.41 0.37 0.35 0.32 0.32 0.35 0.36 0.34 0.31 0.33 0.36 0.36 0.35 0.35"}, "peaks_in_eV_(and_Mb)": {"r²SCAN, whole hole": "533.4 (0.91), 538.0 (0.88), 544.4 (0.37)", "r²SCAN, half a hole": "533.4 (0.95), 538.0 (1.09)", "LAK, whole hole": "533.4 (0.85), 538.0 (0.83), 544.4 (0.36)"}, "edge_eV": {"r²SCAN, whole hole": 531.57, "r²SCAN, half a hole": 531.35, "LAK, whole hole": 531.41}, "mean_energy_eV": {"r²SCAN, whole hole": 538.42, "r²SCAN, half a hole": 538.58, "LAK, whole hole": 538.37}}, "change_from_the_perfect_film_eV": {"edge": {"r²SCAN, whole hole": 0.11, "r²SCAN, half a hole": 0.1, "LAK, whole hole": 0.02}, "mean energy": {"r²SCAN, whole hole": -0.27, "r²SCAN, half a hole": -0.29, "LAK, whole hole": -0.31}}, "run_times": ["r²SCAN ground state, with core levels and field gradients, in VASP, 2 runs (173 to 174 atoms): 583 to 978 s each on 16 vCPUs (AMD EPYC).", "r²SCAN single point with a core hole, and its absorption at that density, in VASP, 2 runs (173 to 174 atoms): 1,695 to 2,278 s each on 16 vCPUs (AMD EPYC).", "r²SCAN single point with half a core hole, and its absorption at that density, in VASP, 2 runs (173 to 174 atoms): 1,509 to 3,023 s each on 16 vCPUs (AMD EPYC).", "LAK single point with a core hole, and its absorption at that density, in VASP, 2 runs (173 to 174 atoms): 2,722 to 3,540 s each on 16 vCPUs (AMD EPYC).", "LAK ground state, with core levels and field gradients, in VASP, 2 runs (173 to 174 atoms): 1,000 to 1,148 s each on 16 vCPUs (AMD EPYC, Intel Xeon)."]}